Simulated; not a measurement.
{"series": "Core levels after adsorption of compounds of Al on bare TiN(100)", "what_changes": "the ligands", "about": "These values are gathered from the members' own records, and the series may have further members that aren't given here. A pair of members is compared in the methods that have both. The methods disagree on it if two put it in opposite orders, each by more than any stated margin, and it's otherwise too close to tell if one is within that margin. Signs are counted likewise. A percentage is null where the mean size is within the margin. Agreement between methods doesn't show that they're right.", "quantities": [{"quantity": "Al 2p3/2 binding energy from the Fermi level, in eV", "methods_and_checks": ["Plane-wave PAW DFT in VASP 6.6.1, as the difference of total energies with and without a core hole, corrected on a surface for the hole's periodic images. Each functional takes the same structure, which r²SCAN+rVV10 in our DFT code relaxed, mostly from a learned potential's proposal. Each element's binding energies are tied to one measured line, so the functionals' agreement on their size shows little, and it's their changes between members that test them. The runs have a frozen core, and on our test molecules r²SCAN's 2p shifts of Al, Si, P and S were on average 6 to 7% larger than all-electron PySCF's, by up to 0.6 eV, and some metals' were off by as large a share or more. A small shift whose initial- and final-state parts nearly cancel can be off by a larger one. A member with unlike atoms of an element gives the sort that its note names. Unless the quantity names an element, that atom can be of another element from one member to the next, as the one that binds comes first. Outside metals each face has its own zero, its vacuum level, so a change of binding energy between faces includes that of their potentials, and spectra wouldn't show it as it stands. Members can differ in their site and coverage, and their own records have the known errors."], "members": [{"member": "AlCl3", "note": "2p3/2 of Al in AlCl3, bonded to 3 Cl, and to N of the surface; its sort is unchecked against measurements", "r²SCAN": 75.47, "RPBE": 75.23, "PBEsol": 75.09}, {"member": "AlMeCl2", "note": "2p3/2 of Al in AlMeCl2, bonded to C and 2 Cl, and to N of the surface; its sort is unchecked against measurements", "r²SCAN": 74.75, "RPBE": 74.59, "PBEsol": 74.45}, {"member": "AlHMe2", "note": "2p3/2 of Al in AlHMe2, bonded to H and 2 C, and to N of the surface; its sort is unchecked against measurements", "r²SCAN": 73.64, "RPBE": 73.56, "PBEsol": 73.43}, {"member": "AlMe2Cl", "note": "2p3/2 of Al in AlMe2Cl, bonded to 2 C and Cl, and to N of the surface; its sort is unchecked against measurements", "r²SCAN": 74.09, "RPBE": 73.97, "PBEsol": 73.83}, {"member": "AlMe3", "note": "2p3/2 of Al in AlMe3, bonded to 3 C, and to N of the surface; its sort is unchecked against measurements", "r²SCAN": 73.46, "RPBE": 73.39, "PBEsol": 73.25}, {"member": "AlMe2(OiPr)", "note": "2p3/2 of Al in AlMe2(OiPr), bonded to O and 2 C, and to N of the surface; its own record has a doubt; its sort is unchecked against measurements. With a hole in every cell the work function is under 2 eV, so the species probably draws too many electrons.", "r²SCAN": 73.88, "RPBE": 73.79, "PBEsol": 73.63}, {"member": "AlEt3", "note": "2p3/2 of Al in AlEt3, bonded to 3 C, and to N of the surface; its own record has a doubt; its sort is unchecked against measurements. With a hole in every cell the work function is under 2 eV, so the species probably draws too many electrons.", "r²SCAN": 73.43, "RPBE": 73.36, "PBEsol": 73.21}], "agreement": {"margin": 0.1, "all methods": {"on_each_member's_sign": {"agree": 7, "disagree": 0}, "on_each_pair's_order": {"agree": 20, "disagree": 0, "too_close_to_tell": 1}}, "RPBE against r²SCAN": {"on_each_member's_sign": {"agree": 7, "disagree": 0}, "on_each_pair's_order": {"agree": 20, "disagree": 0, "too_close_to_tell": 1}, "mean_difference": -0.119, "mean_absolute_difference_as_percent_of_the_mean_size": 0.2, "mean_absolute_difference_in_changes_between_members_as_percent_of_their_mean_size": 8.0}, "PBEsol against r²SCAN": {"on_each_member's_sign": {"agree": 7, "disagree": 0}, "on_each_pair's_order": {"agree": 20, "disagree": 0, "too_close_to_tell": 1}, "mean_difference": -0.261, "mean_absolute_difference_as_percent_of_the_mean_size": 0.4, "mean_absolute_difference_in_changes_between_members_as_percent_of_their_mean_size": 8.0}}}, {"quantity": "shift of the named atom's line from the free molecule's, in eV", "methods_and_checks": ["Plane-wave PAW DFT in VASP 6.6.1, as the difference of total energies with and without a core hole, corrected on a surface for the hole's periodic images. Each functional takes the same structure, which r²SCAN+rVV10 in our DFT code relaxed, mostly from a learned potential's proposal. Each element's binding energies are tied to one measured line, so the functionals' agreement on their size shows little, and it's their changes between members that test them. The runs have a frozen core, and on our test molecules r²SCAN's 2p shifts of Al, Si, P and S were on average 6 to 7% larger than all-electron PySCF's, by up to 0.6 eV, and some metals' were off by as large a share or more. A small shift whose initial- and final-state parts nearly cancel can be off by a larger one. A member with unlike atoms of an element gives the sort that its note names. Unless the quantity names an element, that atom can be of another element from one member to the next, as the one that binds comes first. Outside metals each face has its own zero, its vacuum level, so a change of binding energy between faces includes that of their potentials, and spectra wouldn't show it as it stands. Members can differ in their site and coverage, and their own records have the known errors."], "members": [{"member": "AlCl3", "note": "2p3/2 of Al in AlCl3, bonded to 3 Cl, and to N of the surface; counted from free AlCl3's Al bonded to 3 Cl; its sort is unchecked against measurements", "r²SCAN": -4.46, "RPBE": -4.53, "PBEsol": -4.41}, {"member": "AlMeCl2", "note": "2p3/2 of Al in AlMeCl2, bonded to C and 2 Cl, and to N of the surface; counted from free AlMeCl2's Al bonded to C and 2 Cl; its sort is unchecked against measurements", "r²SCAN": -4.08, "RPBE": -4.14, "PBEsol": -4.03}, {"member": "AlHMe2", "note": "2p3/2 of Al in AlHMe2, bonded to H and 2 C, and to N of the surface; counted from free AlHMe2's Al bonded to H and 2 C; its sort is unchecked against measurements", "r²SCAN": -3.46, "RPBE": -3.57, "PBEsol": -3.44}, {"member": "AlMe2Cl", "note": "2p3/2 of Al in AlMe2Cl, bonded to 2 C and Cl, and to N of the surface; counted from free AlMe2Cl's Al bonded to 2 C and Cl; its sort is unchecked against measurements", "r²SCAN": -3.66, "RPBE": -3.74, "PBEsol": -3.63}, {"member": "AlMe3", "note": "2p3/2 of Al in AlMe3, bonded to 3 C, and to N of the surface; counted from free AlMe3's Al bonded to 3 C; its sort is unchecked against measurements", "r²SCAN": -3.17, "RPBE": -3.27, "PBEsol": -3.16}, {"member": "AlMe2(OiPr)", "note": "2p3/2 of Al in AlMe2(OiPr), bonded to O and 2 C, and to N of the surface; counted from free AlMe2(OiPr)'s Al bonded to O and 2 C; its own record has a doubt; its sort is unchecked against measurements. With a hole in every cell the work function is under 2 eV, so the species probably draws too many electrons.", "r²SCAN": -2.85, "RPBE": -2.93, "PBEsol": -2.83}, {"member": "AlEt3", "note": "2p3/2 of Al in AlEt3, bonded to 3 C, and to N of the surface; counted from free AlEt3's Al bonded to 3 C; its own record has a doubt; its sort is unchecked against measurements. With a hole in every cell the work function is under 2 eV, so the species probably draws too many electrons.", "r²SCAN": -2.77, "RPBE": -2.86, "PBEsol": -2.76}], "agreement": {"margin": 0.1, "all methods": {"on_each_member's_sign": {"agree": 7, "disagree": 0}, "on_each_pair's_order": {"agree": 20, "disagree": 0, "too_close_to_tell": 1}}, "RPBE against r²SCAN": {"on_each_member's_sign": {"agree": 7, "disagree": 0}, "on_each_pair's_order": {"agree": 20, "disagree": 0, "too_close_to_tell": 1}, "mean_difference": -0.0843, "mean_absolute_difference_as_percent_of_the_mean_size": 2.4, "mean_absolute_difference_in_changes_between_members_as_percent_of_their_mean_size": 2.7}, "PBEsol against r²SCAN": {"on_each_member's_sign": {"agree": 7, "disagree": 0}, "on_each_pair's_order": {"agree": 20, "disagree": 0, "too_close_to_tell": 1}, "mean_difference": 0.0271, "mean_absolute_difference_as_percent_of_the_mean_size": 0.8, "mean_absolute_difference_in_changes_between_members_as_percent_of_their_mean_size": 2.6}}}, {"quantity": "Cl 2p3/2 binding energy from the Fermi level, in eV", "methods_and_checks": ["Plane-wave PAW DFT in VASP 6.6.1, as the difference of total energies with and without a core hole, corrected on a surface for the hole's periodic images. Each functional takes the same structure, which r²SCAN+rVV10 in our DFT code relaxed, mostly from a learned potential's proposal. Each element's binding energies are tied to one measured line, so the functionals' agreement on their size shows little, and it's their changes between members that test them. The runs have a frozen core, and on our test molecules r²SCAN's 2p shifts of Al, Si, P and S were on average 6 to 7% larger than all-electron PySCF's, by up to 0.6 eV, and some metals' were off by as large a share or more. A small shift whose initial- and final-state parts nearly cancel can be off by a larger one. A member with unlike atoms of an element gives the sort that its note names. Unless the quantity names an element, that atom can be of another element from one member to the next, as the one that binds comes first. Outside metals each face has its own zero, its vacuum level, so a change of binding energy between faces includes that of their potentials, and spectra wouldn't show it as it stands. Members can differ in their site and coverage, and their own records have the known errors."], "members": [{"member": "AlCl3", "note": "2p3/2 of Cl in AlCl3, bonded to Al, and to Ti of the surface; its sort is unchecked against measurements", "r²SCAN": 200.41, "RPBE": 200.28, "PBEsol": 200.22}, {"member": "AlMeCl2", "note": "2p3/2 of Cl in AlMeCl2, bonded to Al, and to Ti of the surface; its sort is unchecked against measurements", "r²SCAN": 200.15, "RPBE": 200.05, "PBEsol": 199.99}, {"member": "AlMe2Cl", "note": "2p3/2 of Cl in AlMe2Cl, bonded to Al, and to Ti of the surface; its own record has a doubt; its sort is unchecked against measurements. With a hole in every cell the work function is under 2 eV, so the species probably draws too many electrons.", "r²SCAN": 200.03, "RPBE": 199.94, "PBEsol": 199.88}], "agreement": {"margin": 0.1, "all methods": {"on_each_member's_sign": {"agree": 3, "disagree": 0}, "on_each_pair's_order": {"agree": 3, "disagree": 0}}, "RPBE against r²SCAN": {"on_each_member's_sign": {"agree": 3, "disagree": 0}, "on_each_pair's_order": {"agree": 3, "disagree": 0}, "mean_difference": -0.107, "mean_absolute_difference_as_percent_of_the_mean_size": 0.1, "mean_absolute_difference_in_changes_between_members_as_percent_of_their_mean_size": 10.5}, "PBEsol against r²SCAN": {"on_each_member's_sign": {"agree": 3, "disagree": 0}, "on_each_pair's_order": {"agree": 3, "disagree": 0}, "mean_difference": -0.167, "mean_absolute_difference_as_percent_of_the_mean_size": 0.1, "mean_absolute_difference_in_changes_between_members_as_percent_of_their_mean_size": 10.5}}}, {"quantity": "shift from the substrate's own line, of a surface atom that the species has changed, in eV", "methods_and_checks": ["Plane-wave PAW DFT in VASP 6.6.1, as the difference of total energies with and without a core hole, corrected on a surface for the hole's periodic images. Each functional takes the same structure, which r²SCAN+rVV10 in our DFT code relaxed, mostly from a learned potential's proposal. Each element's binding energies are tied to one measured line, so the functionals' agreement on their size shows little, and it's their changes between members that test them. The runs have a frozen core, and on our test molecules r²SCAN's 2p shifts of Al, Si, P and S were on average 6 to 7% larger than all-electron PySCF's, by up to 0.6 eV, and some metals' were off by as large a share or more. A small shift whose initial- and final-state parts nearly cancel can be off by a larger one. A member with unlike atoms of an element gives the sort that its note names. Unless the quantity names an element, that atom can be of another element from one member to the next, as the one that binds comes first. Outside metals each face has its own zero, its vacuum level, so a change of binding energy between faces includes that of their potentials, and spectra wouldn't show it as it stands. Members can differ in their site and coverage, and their own records have the known errors."], "members": [{"member": "AlCl3", "note": "2p3/2 of surface Ti bonded to 5 N, and to Cl of the species; its sort is unchecked against measurements", "r²SCAN": 0.06, "RPBE": 0.04, "PBEsol": 0.04}, {"member": "AlMeCl2", "note": "2p3/2 of surface Ti bonded to 5 N, and to Cl of the species; its sort is unchecked against measurements", "r²SCAN": 0.07, "RPBE": 0.05, "PBEsol": 0.05}, {"member": "AlHMe2", "note": "1s of surface N bonded to 5 Ti, and to Al of the species; its sort is unchecked against measurements", "r²SCAN": -0.04, "RPBE": -0.06, "PBEsol": -0.08}, {"member": "AlMe2Cl", "note": "2p3/2 of surface Ti bonded to 5 N, and to Cl of the species; its sort is unchecked against measurements", "r²SCAN": 0.09, "RPBE": 0.06, "PBEsol": 0.07}, {"member": "AlMe3", "note": "2p3/2 of surface Ti bonded to 5 N, and to C of the species; its sort is unchecked against measurements", "r²SCAN": 0.07, "RPBE": 0.06, "PBEsol": 0.06}, {"member": "AlMe2(OiPr)", "note": "2p3/2 of surface Ti bonded to 5 N, and to O of the species; its sort is unchecked against measurements", "r²SCAN": 0.2, "RPBE": 0.16, "PBEsol": 0.16}, {"member": "AlEt3", "note": "2p3/2 of surface Ti bonded to 5 N, and to C of the species; its sort is unchecked against measurements", "r²SCAN": 0.05, "RPBE": 0.03, "PBEsol": 0.03}], "agreement": {"margin": 0.1, "all methods": {"on_each_member's_sign": {"agree": 1, "disagree": 0, "too_close_to_tell": 6}, "on_each_pair's_order": {"agree": 7, "disagree": 0, "too_close_to_tell": 14}}, "RPBE against r²SCAN": {"on_each_member's_sign": {"agree": 1, "disagree": 0, "too_close_to_tell": 6}, "on_each_pair's_order": {"agree": 7, "disagree": 0, "too_close_to_tell": 14}, "mean_difference": -0.0229, "mean_absolute_difference_as_percent_of_the_mean_size": null, "mean_absolute_difference_in_changes_between_members_as_percent_of_their_mean_size": null}, "PBEsol against r²SCAN": {"on_each_member's_sign": {"agree": 1, "disagree": 0, "too_close_to_tell": 6}, "on_each_pair's_order": {"agree": 7, "disagree": 0, "too_close_to_tell": 14}, "mean_difference": -0.0243, "mean_absolute_difference_as_percent_of_the_mean_size": null, "mean_absolute_difference_in_changes_between_members_as_percent_of_their_mean_size": null}}}, {"quantity": "C 1s binding energy from the Fermi level, in eV", "methods_and_checks": ["Plane-wave PAW DFT in VASP 6.6.1, as the difference of total energies with and without a core hole, corrected on a surface for the hole's periodic images. Each functional takes the same structure, which r²SCAN+rVV10 in our DFT code relaxed, mostly from a learned potential's proposal. Each element's binding energies are tied to one measured line, so the functionals' agreement on their size shows little, and it's their changes between members that test them. The runs have a frozen core, and on our test molecules r²SCAN's 2p shifts of Al, Si, P and S were on average 6 to 7% larger than all-electron PySCF's, by up to 0.6 eV, and some metals' were off by as large a share or more. A small shift whose initial- and final-state parts nearly cancel can be off by a larger one. A member with unlike atoms of an element gives the sort that its note names. Unless the quantity names an element, that atom can be of another element from one member to the next, as the one that binds comes first. Outside metals each face has its own zero, its vacuum level, so a change of binding energy between faces includes that of their potentials, and spectra wouldn't show it as it stands. Members can differ in their site and coverage, and their own records have the known errors."], "members": [{"member": "AlMeCl2", "note": "1s of C in AlMeCl2, bonded to 3 H and Al; its sort is unchecked against measurements", "r²SCAN": 284.58, "RPBE": 284.53, "PBEsol": 284.47}, {"member": "AlHMe2", "note": "1s of C in AlHMe2, bonded to 3 H and Al; its own record has a doubt; its sort is unchecked against measurements. With a hole in every cell the work function is under 2 eV, so the species probably draws too many electrons.", "r²SCAN": 284.66, "RPBE": 284.58, "PBEsol": 284.56}, {"member": "AlMe2Cl", "note": "1s of C in AlMe2Cl, bonded to 3 H and Al, and to Ti of the surface; its sort is unchecked against measurements", "r²SCAN": 284.48, "RPBE": 284.44, "PBEsol": 284.41}, {"member": "AlMe3", "note": "1s of C in AlMe3, bonded to 3 H and Al, and to Ti of the surface; its own record has a doubt; its sort is unchecked against measurements. With a hole in every cell the work function is under 2 eV, so the species probably draws too many electrons.", "r²SCAN": 284.45, "RPBE": 284.4, "PBEsol": 284.38}, {"member": "AlMe2(OiPr)", "note": "1s of C in AlMe2(OiPr), bonded to 3 H and Al; its own record has a doubt; its sort is unchecked against measurements. With a hole in every cell the work function is under 2 eV, so the species probably draws too many electrons.", "r²SCAN": 284.64, "RPBE": 284.56, "PBEsol": 284.54}, {"member": "AlEt3", "note": "1s of C in AlEt3, bonded to 2 H, C and Al, and to Ti of the surface; its own record has a doubt; its sort is unchecked against measurements. With a hole in every cell the work function is under 2 eV, so the species probably draws too many electrons.", "r²SCAN": 284.69, "RPBE": 284.64, "PBEsol": 284.65}], "agreement": {"margin": 0.1, "all methods": {"on_each_member's_sign": {"agree": 6, "disagree": 0}, "on_each_pair's_order": {"agree": 7, "disagree": 0, "too_close_to_tell": 8}}, "RPBE against r²SCAN": {"on_each_member's_sign": {"agree": 6, "disagree": 0}, "on_each_pair's_order": {"agree": 8, "disagree": 0, "too_close_to_tell": 7}, "mean_difference": -0.0583, "mean_absolute_difference_as_percent_of_the_mean_size": 0.0, "mean_absolute_difference_in_changes_between_members_as_percent_of_their_mean_size": 16.1}, "PBEsol against r²SCAN": {"on_each_member's_sign": {"agree": 6, "disagree": 0}, "on_each_pair's_order": {"agree": 7, "disagree": 0, "too_close_to_tell": 8}, "mean_difference": -0.0817, "mean_absolute_difference_as_percent_of_the_mean_size": 0.0, "mean_absolute_difference_in_changes_between_members_as_percent_of_their_mean_size": 26.1}}}]}